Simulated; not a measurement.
{"formula": "Ho3NSe3", "space_group": "C2/c", "property": "Bader charges", "method": {"name": "r²SCAN, with Bader's analysis of the density", "program": "our DFT code", "known_error": "In our tests on ten compounds of lanthanides with 4f in the core, our DFT code's charge on the lanthanide was 0.03 to 0.08 e higher than VASP's, and no other element's differed by more."}, "notes": ["Sites are numbered by element in the order of the structure's list, and are given only where an element's atoms differ by 0.05 e or more.", "A Bader charge is not an oxidation state: in a salt it's usually smaller, and in an alloy it also counts how the atoms share the space.", "Our own script averages the atoms' charges, and gives any maximum of the density on a bond between two like atoms of a non-metal or metalloid to those atoms.", "The remaining notes are on the crystal's structure and ground state.", "Ho is calculated as trivalent, with its 4f electrons held in the core, so their moment and levels are left out. Its PAW file is pslibrary's, regenerated with an added f projector that was set by agreement with VASP.", "The gap in r²SCAN is typically 20 to 30% too narrow, by our tests."], "caution": "The crystal's structure or ground state is in some doubt; see the notes after the results.", "structure": {"cell": {"a": 11.512, "b": 10.091, "c": 12.498, "beta": 112.93}, "sites": [["Ho", "8f", 0.0747, 0.1378, 0.1229], ["Ho", "8f", 0.1809, 0.159, 0.8828], ["Ho", "8f", 0.1807, 0.428, 0.3871], ["N", "8f", 0.2426, 0.1328, 0.0761], ["Se", "8f", 0.0722, 0.1451, 0.627], ["Se", "8f", 0.0802, 0.414, 0.1409], ["Se", "8f", 0.1739, 0.1327, 0.3721]], "relaxed_in": "r²SCAN", "starting_structure": "a calculated one from the Materials Project"}, "values": {"mean_charges_e": {"Ho": 1.92, "N": -1.82, "Se": -1.31}, "charges_of_unlike_sites_e": {"Ho1": 1.89, "Ho2": 1.92, "Ho3": 1.94}, "mean_basin_volumes_Å3": {"Ho": 15.7, "N": 18.7, "Se": 33.7}}, "ground_state": {"method": "r²SCAN", "program": "our DFT code", "energy_above_hull_meV_per_atom": 0, "magnetic_order_without_4f_moments": "none"}, "notes_on_the_results": {"notes": ["The remaining notes are on the crystal's structure and ground state.", "Learned potentials relaxed some other structures of this formula and put them higher, and DFT didn't calculate them, so one may still be lower."]}, "run_times": {"this_property": ["Our DFT code, r²SCAN single point with Bader charges (28 atoms, 75 k-points): 44 s on 16 vCPUs (AMD EPYC)."]}}